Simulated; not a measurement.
{"formula": "CsVOF4", "space_group": "Pnma", "property": "relaxed structure and formation energy", "method": {"name": "r²SCAN", "program": "dft", "known_error": "On oxides and halides in our tests, it missed measured formation enthalpies by 0.07 eV per atom and volumes by 1% on average. Its competing phases and elements may have used any of our builds. Put on one zero, their energies agreed within 0.13 meV per atom in nine of ten, but about one magnetic run in fifty ended in another state."}, "notes": ["The hull is built from a list of measured and predicted phases of these elements, in the same method. Most of those were relaxed by a learned potential and then loosely by DFT, which in a few left the potential's cell as it was.", "In our tests the cohesive energies of 22 transition metals missed by 0.4 eV per atom on average, and a compound carries its elements' errors in proportion.", "A label such as F1 counts that element's sites, in the structure's order.", "The formation energy is relative to bcc Cs, bcc V, O₂ molecules and F₂ molecules.", "Our list of phases has no other structure of this formula, so none was compared.", "In a chromate or an alkali metal's vanadate, the gap in r²SCAN can be too wide, as four were by 15 to 23% in our tests."], "caution": "Some of these results are doubtful; see the notes after them.", "structure": {"cell": {"a": 5.556, "b": 6.275, "c": 13.956}, "sites": [["Cs", "4c", 0.0087, 0.25, 0.1288], ["V", "4c", 0.5256, 0.25, 0.8564], ["O", "4c", 0.2597, 0.25, 0.5798], ["F", "4c", 0.1565, 0.25, 0.7646], ["F", "4c", 0.2934, 0.25, 0.9455], ["F", "8d", 0.0219, 0.0318, 0.3372]], "relaxed_in": "r²SCAN", "before_relaxation": {"source": "a measured one from the Crystallography Open Database", "space_group": "Pnma", "cell": {"a": 5.484, "b": 6.342, "c": 14.034}, "sites": [["Cs", "4c", 0.0371, 0.25, 0.1306], ["V", "4c", 0.4834, 0.25, 0.8584], ["O", "4c", 0.1775, 0.25, 0.5634], ["F", "4c", 0.1837, 0.25, 0.7426], ["F", "4c", 0.2082, 0.25, 0.926], ["F", "8d", 0.0453, 0.0264, 0.3361]]}}, "values": {"formation_energy_eV_per_atom": -3.076, "energy_above_hull_meV_per_atom": 0, "cohesive_energy_eV_per_atom": 4.75, "band_gap_eV": 3.92, "gap_is_direct": true, "least_direct_gap_eV": 3.92, "density_g_per_cm3": 3.77, "volume_Å3_per_atom": 17.38, "magnetic_order": "none", "dimensions_of_bonding": 3, "is_polar": false, "nearest_neighbours_Å": {"V–O": 1.58, "V–F": 1.79, "Cs–F": 3.01}, "neighbours": {"Cs": "7 F at 3.01 to 3.22 Å and 3 O (1 at 3.22 and 2 at 3.46 Å) [2 more F at 3.59 Å]", "V": "1 O at 1.58 Å and 5 F (4 at 1.79 to 1.84 and 1 at 2.42 Å)", "O": "1 V at 1.58 Å and 3 Cs (1 at 3.22 and 2 at 3.46 Å)", "F1": "2 V at 1.84 and 2.42 Å (145° apart)", "F2": "1 V at 1.79 Å and 1 Cs at 3.01 Å", "F3": "1 V at 1.81 Å and 3 Cs (1 at 3.07, 1 at 3.20 and 1 at 3.22 Å)"}, "lowest_mixture_of_other_formulas": [{"formula": "CsVF6", "space_group": "R-3", "share_of_atoms": 0.49, "formation_energy_eV_per_atom": -3.112, "structure_is_by_analogy": true}, {"formula": "Cs2VOF5", "space_group": "I4mm", "share_of_atoms": 0.367, "formation_energy_eV_per_atom": -3.078, "structure_is_from": "Alexandria"}, {"formula": "V2O5", "space_group": "P4/n", "share_of_atoms": 0.143, "formation_energy_eV_per_atom": -2.478, "structure_is_from": "our own calculations"}], "energy_above_that_mixture_meV_per_atom": -67}, "measured": ["Measured at an unlisted temperature: a = 5.484 Å, b = 6.342 Å and c = 14.034 Å (Bushnell and Moss, Canadian Journal of Chemistry 50, 3700, 1972; COD 1524176). The relaxed volume is 0.3% smaller. In the measured cell, the relaxed fractional coordinates put the farthest atom 0.54 Å from its measured place. One Cs atom's 3 nearest O in the measured crystal lie at a mean of 3.56 Å, and in the relaxed one the same atoms lie at a mean of 3.38 Å. One V atom's nearest O in the measured crystal lies at 1.53 Å, and in the relaxed one those two lie 1.58 Å apart. Either the calculation or the measurement may be at fault, since published coordinates are often much less sure than the cell.", "Measured: volume 17.43 Å³/atom (diffraction)."], "notes_on_the_results": {"notes": ["A learned potential took the relaxation's first steps, and DFT finished it. Its relaxation looked for no distortion of lower symmetry, except any that an order of spins or orbitals brings. A separate calculation of its harmonic phonons, in the same method, gave an imaginary mode. That may mean that the crystal would distort at 0 K. These values are for the structure as given.", "The crystal's relaxation moved far from the starting structure.", "Through its 1 O and 5 F, V shares corners with 2 V (V–F–V 145°). That count leaves out Cs.", "The V₂O₅ in the mixture lies 12 meV per atom below a measured form, which is in space group Pmmn (COD 2020756).", "No moments survive from a start with parallel spins.", "The band gap is direct, at a point near k = (0, 0.4, 0). The valence bands are as high at Γ, to within 0.01 eV. The conduction bands are as low at the zone-boundary point k = (0, 0.5, 0), to within 0.01 eV. Here k is in the reciprocal axes of the conventional cell."]}, "run_times": {"relaxation_and_ground_state": ["The learned potential PET-OMat, first guess at the structure, which DFT may not use (28 atoms): 11 s on 4 vCPUs (AMD EPYC).", "r²SCAN single point (28 atoms, 18 k-points, spin-polarised): 37 s on 4 vCPUs (AMD EPYC).", "r²SCAN single point (28 atoms, 80 k-points): 15 s on 16 vCPUs (AMD EPYC).", "r²SCAN relaxation (28 atoms, 18 k-points, 10 steps): 17 s on 16 vCPUs (AMD EPYC).", "r²SCAN single point with band energies, 2 runs (28 atoms, 24 k-points): 13 s (bands at 28 k-points) and 17 s (bands at 47 k-points) on 16 vCPUs (AMD EPYC).", "Together these used 20 vCPU-minutes."]}}